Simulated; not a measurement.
{"formula": "NdBO3", "space_group": "Pnma", "property": "lattice thermal conductivity", "of": {"temperature_K": 600}, "method": {"name": "the phonons' Boltzmann equation with three-phonon, four-phonon and isotope scattering, and wave-like tunnelling between branches, on forces from r²SCAN", "program": "Our DFT code, phono3py 4.13 and FourPhonon 1.3, with our own scripts for the force constants", "known_error": "In our test of r²SCAN near 300 K on 7 crystals with such strongly damped phonons, it was typically a factor of 1.4 from the measured value, and mostly too low."}, "notes": ["The conductivity is a mean over directions, for the perfect lattice as it is at 0 K, whether or not that survives to this temperature.", "The force constants were fitted to the forces in 70 randomly displaced supercells, with Born charges found by perturbation theory in our DFT code with r²SCAN.", "The strongest bonds set the cubic forces' share, which says little of a loosely held atom.", "The carriers' medians are weighted by the heat that each mode carries, and that of the free path needn't be the product of the other two. These medians follow whichever modes still carry the heat, so more scattering can raise them.", "Branches are counted from the lowest at each wavevector.", "The phonons' mesh has 315 wavevectors, and a listed mode's share of the heat is that of all its equivalent wavevectors together. The modes nearest Γ also stand for the longer waves that the mesh misses, so their shares, and those of the lowest frequencies, depend on the mesh.", "Tunnelling between branches is in the conductivity, and is left out of the shares of the heat and of the medians.", "The 4f levels of Nd, which scatter phonons and hold heat in a real crystal, are left out.", "An element's sites are numbered in the order in which the structure lists them.", "Wavevectors q are in the reciprocal axes of the conventional cell.", "Our tests of these vibrations against measurement had no crystal with a partly filled 4f shell in the core.", "The remaining notes are on the crystal's structure and ground state.", "Nd is calculated as trivalent, with its 4f electrons held in the core, so their moment and levels are left out. Its PAW file is pslibrary's, regenerated with an added f projector that was set by agreement with VASP.", "The gap in r²SCAN is usually too narrow, but the 4f levels that are left out, above all Pr's and Tb's, can really lie inside a wide gap, and make the real one narrower still."], "caution": "Some of these results are doubtful; see the notes after them.", "values": {"conductivity_W_per_m_K": 2.2, "conductivity_by_axis_W_per_m_K": {"a": 2.2, "b": 2.1, "c": 2.2}, "isotopically_pure_conductivity_W_per_m_K": 2.4, "conductivity_in_100_nm_grains_W_per_m_K": 1.9, "conductivity_by_axis_within_one_100_nm_grain_W_per_m_K": {"a": 1.8, "b": 2.0, "c": 1.9}, "frequency_below_which_heat_is_carried_in_100_nm_grains_cm-1": {"50%": 79, "90%": 590}, "percent_of_heat_by_the_lowest_three_branches_in_100_nm_grains": 57, "lattice_thermal_diffusivity_mm2_per_s": 0.72, "isochoric_heat_capacity_MJ_per_m3_K": 3.01, "heat_carriers": {"median_free_path_nm": 6.4, "median_speed_km_per_s": 3.0, "median_lifetime_ps": 2.1, "percent_of_heat_capacity_that_carries_half_the_heat": 0.99}, "frequency_below_which_heat_is_carried_cm-1": {"50%": 68, "90%": 307}, "percent_of_heat_by_frequency_cm-1": {"0 to 100": 65, "100 to 200": 15, "200 to 300": 10, "300 to 400": 1, "400 to 500": 0, "500 to 600": 0, "600 to 700": 1, "700 to 800": 5, "over 800": 3}, "percent_of_heat_by_branch": {"1": 21, "2": 20, "3": 22, "4": 1, "5": 4, "6": 1, "7 to 60": 31}, "modes_that_carry_the_most_heat": [{"branch": 3, "at": "q = (1/7, 0, 0)", "equivalent_wavevectors": 2, "frequency_cm-1": 42, "speed_km_per_s": 5.0, "lifetime_ps": 19, "percent_of_heat": 6.2}, {"branch": 3, "at": "q = (0, 0, 1/5)", "equivalent_wavevectors": 2, "frequency_cm-1": 47, "speed_km_per_s": 5.7, "lifetime_ps": 6.8, "percent_of_heat": 2.8}, {"branch": 3, "at": "q = (1/7, 0, 1/5)", "equivalent_wavevectors": 4, "frequency_cm-1": 68, "speed_km_per_s": 5.5, "lifetime_ps": 3.7, "percent_of_heat": 2.4}, {"branch": 1, "at": "q = (1/7, 1/9, 0)", "equivalent_wavevectors": 4, "frequency_cm-1": 37, "speed_km_per_s": 3.1, "lifetime_ps": 11, "percent_of_heat": 2.2}, {"branch": 2, "at": "q = (0, 1/9, 0)", "equivalent_wavevectors": 2, "frequency_cm-1": 26, "speed_km_per_s": 3.6, "lifetime_ps": 15, "percent_of_heat": 2.1}, {"branch": 1, "at": "q = (1/7, 0, 1/5)", "equivalent_wavevectors": 4, "frequency_cm-1": 29, "speed_km_per_s": 2.5, "lifetime_ps": 15, "percent_of_heat": 2.0}, {"branch": 3, "at": "q = (1/7, 1/9, 1/5)", "equivalent_wavevectors": 8, "frequency_cm-1": 79, "speed_km_per_s": 5.2, "lifetime_ps": 1.9, "percent_of_heat": 2.0}, {"branch": 3, "at": "q = (0, 1/9, 1/5)", "equivalent_wavevectors": 4, "frequency_cm-1": 69, "speed_km_per_s": 6.0, "lifetime_ps": 2.5, "percent_of_heat": 1.9}], "heat_capacity_weighted_anharmonic_linewidth_percent_of_frequency": 6.1, "cubic_forces_at_classical_thermal_displacements_percent_of_harmonic": 19, "four_phonon_percent_of_heat_carrying_phonons_scattering": 14, "tunnelling_percent_of_conductivity": 23}, "structure": {"cell": {"a": 5.744, "b": 5.048, "c": 8.1}, "sites": [["Nd", "4c", 0.2422, 0.25, 0.0848], ["B", "4c", 0.0832, 0.25, 0.7377], ["O", "4c", 0.099, 0.25, 0.5696], ["O", "8d", 0.0876, 0.0157, 0.8235]], "relaxed_in": "r²SCAN", "starting_structure": "a measured one from the Crystallography Open Database"}, "ground_state": {"method": "r²SCAN", "program": "our DFT code", "energy_above_hull_meV_per_atom": 0, "magnetic_order_without_4f_moments": "none"}, "notes_on_the_results": {"notes": ["The conductivity would be 15% higher without four-phonon scattering, and unchanged in the relaxation-time approximation.", "Our own correction for the longest sound waves, which phono3py's mesh samples poorly, gives 12% of the conductivity.", "The grains' walls are taken to scatter every phonon. The conductivity in grains includes 0.49 W/(m K) of tunnelling, which was calculated again with the walls' scattering added to the modes' widths. The values by axis within one grain include tunnelling.", "Tunnelling isn't calculated again for the mean values without four-phonon scattering and with one isotope of each element, but is held at 0.49 W/(m K).", "By the fitted force constants, the lowest optical mode at Γ is 104 cm⁻¹, moving the atoms mostly along b, with 83% of its kinetic energy on Nd and 13% on O (13% on O2); and the lowest mode of the waves that double the cell, at q = (0, 0, 1/2), is 67 cm⁻¹, moving the atoms mostly along b, with 79% of its kinetic energy on Nd and 17% on O (13% on O2). A mode can be low because its atoms are heavy, so these shares needn't show which atom is held most loosely.", "At 600 K its phonons are strongly damped. Heat then also shifts their frequencies, which is left out, and can change the value by a third or more.", "A separate calculation of its harmonic spectrum, by frozen waves, found no imaginary mode at its own wavevectors."]}, "run_times": {"this_property": ["Drawing of randomly displaced supercells: 2 s on 4 vCPUs (AMD EPYC).", "Our DFT code, r²SCAN single point, 68 runs: from 8 s (80 atoms, 4 k-points) to 28 s (100 atoms, 2×2×2 k-mesh) on 16 vCPUs (AMD EPYC), summing to 16 min.", "Our DFT code, r²SCAN single point, 6 runs (60 atoms, 6 k-points): 18 to 21 s each on 4 vCPUs (AMD EPYC), summing to 1.9 min.", "Our DFT code, r²SCAN DFPT permittivity and Born charges with their ground state (20 atoms, 36 k-points, 144-point k-mesh for the field's response in a reduced basis): 80 s on 16 vCPUs (AMD EPYC).", "phono3py and FourPhonon, phonon Boltzmann transport with three-phonon scattering and randomly sampled four-phonon processes, after a fit of force constants to given forces (20 atoms, 315 three-phonon q-points): 6.1 min on 16 vCPUs (AMD EPYC).", "Together these used 6.4 vCPU-hours."]}}